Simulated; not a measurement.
{"formula": "BaPaBr6", "space_group": "C2/m", "property": "orbital make-up of the electronic states", "method": {"name": "r²SCAN+rVV10, with Löwdin's projections of the states", "program": "our DFT code", "known_error": "In our tests on 61 crystals, our DFT code and VASP agreed within 0.05 eV on a centre and 1 point on a share nine times in ten, but another choice of orbitals often changes a share by 10 to 60% of itself, and typically moves a centre by 0.1 eV, or by 0.3 for an early metal's d and 0.7 for a metal's p."}, "notes": ["Our DFT code projects the states on free atoms' orbitals, made orthogonal by Löwdin's method, and our own script averages over energy, so counts and shares are approximate.", "A shell's centre is the mean energy of the middle 80% of its filled states, over all its element's atoms, and its marks are the means around their 10% and 90% points. Its count includes its share of the bonds, so a formally empty shell has one too.", "Energies are from the valence-band top, and states are counted down to −12 eV, or −17 for Ba 5p, Pa 6d and Br 4p. A shell may have gaps between its marks, so its centre is a mean and needn't be a level. Weight in a distant band can pull a mark far out, and the centre too.", "In reality the 5f states of Pa are much changed by spin–orbit coupling and by correlation, which are left out, so their figures are only a rough guide.", "The shares of the highest filled and the lowest empty state are means over any states that are degenerate with them. Those within 0.3 eV can differ, since a flatter band nearby can outweigh that state.", "The rest of the states lies in shells that aren't named, such as most elements' outer s, or in no orbital, as between the atoms. Most metals' empty p shells aren't projected on, so their neighbours' counts and shares take in part of that weight.", "The empty d shell of Ba is projected on for the shares, and not for the counts.", "The d shells of Ba and Pa are wide enough to take in part of the neighbours' states, so their weight in the filled states can be too high.", "These states are calculated without spin–orbit coupling, which would split Ba 5p and Br 4p.", "The remaining notes are on the crystal's structure and ground state.", "Few compounds of Pa have been made, so a missing competing phase is likelier than usual.", "A partly filled 5f shell has several states in r²SCAN, and a calculation can end in one that is up to 0.1 eV per atom above the lowest, with another gap and another ranking of the magnetic orders.", "r²SCAN puts the filled 5f levels of protactinium too high and the empty ones too low, so the real gap may be much wider than r²SCAN's, as it was by 1.5 to 2 eV in our tests of three dioxides.", "With spin–orbit coupling a gap in r²SCAN+rVV10 is usually too narrow, so it needn't be nearer the real one than the gap without.", "r²SCAN+rVV10 can choose the wrong magnetic order, or give one to a crystal that really has none."], "caution": "The crystal's structure or ground state is in some doubt; see the notes after the results.", "values": {"filled_shells": {"Ba 5p": {"electrons_per_atom": 6.0, "centre_eV": -13.62, "lower_mark_eV": -14.3, "upper_mark_eV": -13.5}, "Pa 6d": {"electrons_per_atom": 2.2, "centre_eV": null, "lower_mark_eV": null, "upper_mark_eV": -3.3}, "Pa 5f": {"electrons_per_atom": 1.8, "centre_eV": -1.3, "lower_mark_eV": -3.4, "upper_mark_eV": 0.0}, "Br 4p": {"electrons_per_atom": 5.4, "centre_eV": -3.37, "lower_mark_eV": -4.5, "upper_mark_eV": -2.5}}, "shares_within_0.3_eV_of_the_valence_band_top_percent": {"Pa 5f": 100}, "shares_within_0.3_eV_of_the_conduction_band_bottom_percent": {"Pa 5f": 86, "Br 4p": 10, "Ba 5d": 2, "the rest": 3}, "shares_of_the_highest_filled_state_percent": {"Pa 5f": 100}, "shares_of_the_lowest_empty_state_percent": {"Pa 5f": 88, "Br 4p": 6, "Ba 5d": 3, "the rest": 3}, "other_spins_edge_below_the_valence_band_top_eV": 2.15, "other_spins_edge_above_the_conduction_band_bottom_eV": 0.46, "top_and_bottom_have_opposite_spins": false}, "structure": {"cell": {"a": 7.718, "b": 11.376, "c": 7.223, "beta": 104.54}, "sites": [["Ba", "2a", 0, 0, 0], ["Pa", "2d", 0, 0.5, 0.5], ["Br", "4i", 0.225, 0, 0.6858], ["Br", "8j", 0.1868, 0.3292, 0.7541]], "relaxed_in": "r²SCAN+rVV10", "starting_structure": "a calculated one from the Alexandria database"}, "ground_state": {"method": "r²SCAN+rVV10", "program": "our DFT code", "energy_above_hull_meV_per_atom": 57, "magnetic_order": "ferromagnetic", "kind_of_order_is_decided_in_this_method": false}, "notes_on_the_results": {"notes": ["Part of Pa 6d lies far down, among the s bands, which pull its lower mark down to −15.7 eV, and can pull its centre too, which comes out at −5.76 eV, so neither is given as a value.", "The highest energy at which Ba 5p holds most of the states is −13.49 eV, and the next band begins 8.50 eV above that.", "The remaining notes are on the crystal's structure and ground state.", "The ground state's moments on protactinium are the spins alone, without the orbital moments that spin–orbit coupling brings. The real moments on protactinium, and their order, may be quite different, or they may vanish.", "The magnetic order is undecided, since the lowest states are too close to rank with confidence.", "The gap depends on the order: in r²SCAN+rVV10 and on the same k-points, another state, with opposed spins and no net moment, has a gap that is 0.07 eV wider."]}, "run_times": {"this_property": ["Our DFT code, r²SCAN+rVV10 single point with density of states, 2 runs (8 atoms, 4×4×4 k-mesh, 648-point k-mesh for the density of states, spin-polarised): 53 to 73 s each on 16 vCPUs.", "Of these, the runs added for the analysis of the shells (methods run: r²SCAN+rVV10) used 19 vCPU-minutes.", "Of these, the runs added for the analysis of the band edges (methods run: r²SCAN+rVV10) used 14 vCPU-minutes.", "A calculation may also rest on runs that weren't added for it."]}}